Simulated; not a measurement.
{"formula": "Sr6CeO8", "space_group": "Fm-3m", "property": "Bader charges", "method": {"name": "r²SCAN, with Bader's analysis of the density", "program": "our DFT code", "known_error": "In our tests on over 100 crystals, our DFT code's and VASP's mean charges of an element differed by 0.01 e in the median, and by about 0.3 e at most, in perchlorates, where our DFT code's match a calculation with all the electrons."}, "notes": ["Sites are numbered by element in the order of the structure's list, and are given only where an element's atoms differ by 0.05 e or more.", "A Bader charge is not an oxidation state: in a salt it's usually smaller, and in an alloy it also counts how the atoms share the space.", "Our own script averages the atoms' charges, and gives any maximum of the density on a bond between two like atoms of a non-metal or metalloid to those atoms.", "The remaining notes are on the crystal's structure and ground state.", "The gap in r²SCAN is typically 20 to 30% too narrow, by our tests."], "values": {"mean_charges_e": {"Sr": 1.56, "Ce": 2.22, "O": -1.45}, "charges_of_unlike_sites_e": {"O1": -1.53, "O2": -1.42}, "mean_basin_volumes_Å3": {"Sr": 17.7, "Ce": 15.4, "O": 18.4}}, "structure": {"cell": {"a": 10.28}, "sites": [["Sr", "24d", 0, 0.25, 0.25], ["Ce", "4a", 0, 0, 0], ["O", "8c", 0.25, 0.25, 0.25], ["O", "24e", 0.22, 0, 0]], "relaxed_in": "r²SCAN", "starting_structure": "a calculated one from the Alexandria database"}, "ground_state": {"method": "r²SCAN", "program": "our DFT code", "energy_above_hull_meV_per_atom": 37, "magnetic_order": "none"}, "run_times": {"this_property": ["Our DFT code, r²SCAN single point with Bader charges (15 atoms, 5×5×5 k-mesh): 23 s on 4 vCPUs (Intel Xeon)."]}}